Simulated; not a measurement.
{"series": "The resistivity of foreign atoms on the Al site 1a of Pd2Al3", "what_changes": "the foreign element", "about": "These values are gathered from the members' own records, and the series may have further members that aren't given here. A pair of members is compared in the methods that have both. The methods disagree on it if two put it in opposite orders, each by more than any stated margin, and it's otherwise too close to tell if one is within that margin. Signs are counted likewise. A percentage is null where the mean size is within the margin. Agreement between methods doesn't show that they're right.", "quantities": [{"quantity": "the added resistivity in the dilute limit, in µΩ·cm per at.%, as a mean over directions", "methods_and_checks": ["The cold residual resistivity of a lone relaxed defect, by plane-wave PAW DFT, with no spin–orbit coupling. This method passed its lab check on elemental metals. The main method differed from the measured residual resistivities of 67 solutes and vacancies, in 12 elemental metals, by 30% on average, where our limit for passing is 35%. The 6 vacancies were off by a factor of 1.6 on average (5 too high), and the 12 solutes in cobalt by a factor of 1.6 on average (11 too low). The worst was a magnetic solute, too low by a factor of 4.9 in r²SCAN, but within a quarter in three other functionals. The main method differed from 6 less certain values, among them Ru's only two, by a factor of 2.3 on average. We found no measurement for Rh, Ir or a compound."], "members": [{"member": "C off the middle of the Al site 1a", "note": "In r²SCAN it's only metastable, since the same atoms are 0.83 eV lower as a pair: C near the Al site 1a, with its atom gone and one or more others displaced.", "r²SCAN": 13.4, "PBEsol": 12.7, "RPBE": 12.7, "LAK": 13.5}, {"member": "N beside a vacancy on the Al site 1a", "note": "In r²SCAN it's only metastable, since the same atoms are 0.30 eV lower as a pair: N at a vacancy of Pd, near Pd on the Al site 1a.", "r²SCAN": 41.1, "PBEsol": 38.6, "RPBE": 38.6, "LAK": 42.8}, {"member": "O beside a vacancy on the Al site 1a", "note": "In r²SCAN it's only metastable, since the same atoms are 0.47 eV lower as a pair: O at a vacancy of Pd, near Pd on the Al site 1a.", "r²SCAN": 33.5, "PBEsol": 31.6, "RPBE": 31.8, "LAK": 35.1}, {"member": "Cl bound to a vacancy on the Al site 1a", "r²SCAN": 23.7, "PBEsol": 22.1, "RPBE": 22.6, "LAK": 25.2}], "agreement": {"margin": 0.1, "all methods": {"on_each_member's_sign": {"agree": 4, "disagree": 0}, "on_each_pair's_order": {"agree": 6, "disagree": 0}}, "PBEsol against r²SCAN": {"on_each_member's_sign": {"agree": 4, "disagree": 0}, "on_each_pair's_order": {"agree": 6, "disagree": 0}, "mean_difference": -1.67, "mean_absolute_difference_as_percent_of_the_mean_size": 6.0, "mean_absolute_difference_in_changes_between_members_as_percent_of_their_mean_size": 6.1}, "RPBE against r²SCAN": {"on_each_member's_sign": {"agree": 4, "disagree": 0}, "on_each_pair's_order": {"agree": 6, "disagree": 0}, "mean_difference": -1.5, "mean_absolute_difference_as_percent_of_the_mean_size": 5.4, "mean_absolute_difference_in_changes_between_members_as_percent_of_their_mean_size": 6.5}, "LAK against r²SCAN": {"on_each_member's_sign": {"agree": 4, "disagree": 0}, "on_each_pair's_order": {"agree": 6, "disagree": 0}, "mean_difference": 1.22, "mean_absolute_difference_as_percent_of_the_mean_size": 4.4, "mean_absolute_difference_in_changes_between_members_as_percent_of_their_mean_size": 5.3}}}]}